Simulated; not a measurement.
{"formula": "NbFe2B2", "space_group": "I4/mmm", "property": "altermagnetism and spin splitting", "method": {"name": "r²SCAN", "program": "dft", "known_error": "Its classing of a given order agreed with a second analysis for all 137 antiferromagnets in our tests, so it is as sure as the calculated order and structure."}, "notes": ["The remaining notes are on the crystal's structure and ground state.", "r²SCAN puts the magnetic metals Cr, Fe and Co too low in energy beside many of their compounds, so one that has been made can seem unstable, most of all where that element is among its competing phases.", "r²SCAN can give a metal moments that are too large, or that the real one lacks, and can choose the wrong order."], "structure": {"cell": {"a": 3.304, "c": 9.209}, "sites": [["Nb", "2a", 0, 0, 0], ["Fe", "4d", 0, 0.5, 0.25], ["B", "4e", 0, 0, 0.4051]], "relaxed_in": "r²SCAN", "starting_structure": "a calculated one from the Open Quantum Materials Database"}, "values": {"is_altermagnet": false, "largest_spin_moment_within_a_sphere_μB": 2.15}, "ground_state": {"method": "r²SCAN", "program": "dft", "energy_above_hull_meV_per_atom": 45, "magnetic_order": "antiferromagnetic"}, "notes_on_the_results": {"notes": ["In the calculated order, spins are parallel out to 3.30 Å, and opposed in half of the Fe–Fe pairs at 4.60 Å and in none at 4.67 Å. The real crystal's pattern can be another.", "It isn't an altermagnet, since a translation takes one spin's atoms to the other's, which makes the two spins' bands the same at every k-point. None of the orders that were searched is one."]}}